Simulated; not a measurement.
{"material": "amorphous Si₃₉Ca₃₇B₂₄ oxide", "family": "silicate glasses and oxynitrides", "design": {"base": "B", "second": "Ca", "second_percent": 37, "third": "Si", "third_percent": 39, "fourth": null, "fourth_percent": 0, "nitrogen": 0}, "nominal_atomic_percent": {"B": 9.56, "Ca": 14.74, "O": 60.16, "Si": 15.54}, "method": "One cell of this glass, which learned potentials quenched from the melt and DFT then relaxed. One cell's values scatter about the glass's. Springs kept the hot anions from pairing. So fast a quench leaves more disorder than a real glass has, and the composition may really crystallise or unmix. VASP then calculated the cells in r²SCAN+rVV10 at one k-point, without spin. A cell counts as relaxed if no force is over 0.15 eV/Å. A learned potential proposes how the ions follow a strain or a field, and directions in which it slides are pinned. That can leave one cell's modulus a fifth too high. The moduli are Voigt's averages, an upper bound. Neighbours are counted within 1.32 times the cation's usual distance to its three nearest anions, and their means are over the cations. The mean bond length averages each kind of bond's median. The formation energy is from the elements' crystals and molecules, whose runs had their own cutoff and k-meshes, with no correction. The electrons' responses are plain r²SCAN's. The spectrum is of independent electrons on a finer mesh, with the empty bands raised by HSE06's shift. Tauc's line is fitted where α is 30,000 to 200,000 per cm, and no gap is given where it ends well below the cells' lowest transitions. The index is at 633 nm, from ε∞ in a finite field, with that spectrum's dispersion.", "check_against_measurements": {"summary": "Against measurements on dense films and bulk glasses of oxides and oxynitrides, this method's mean error, and its root-mean-square error in a change, were: density 1% low and 5% (45 cases); Young's modulus 18% low and 21% (29 cases); index 1% high and 3% (34 cases); dielectric constant κ 3% low and 37% (76 cases); Tauc gap 13% low and 23% (31 cases, and 1 with no value). Over amorphous materials of all sorts, they were 1% high and 2% for 50 bond lengths, and 1% high and 13% for 53 coordination numbers. No formation energy or thermal conductivity was compared.", "properties": {"density": {"bar": "met", "least_change_taken_as_resolved": "12%"}, "Young's modulus": {"bar": "missed, with an error in a change of 21% (23% among films), against a bar of 11% and 64% for predicting no change", "least_change_taken_as_resolved": "26%"}, "refractive index": {"bar": "missed, with an error in a change of 4.1% among films, against a bar of 3.5% and 19% for predicting no change", "least_change_taken_as_resolved": "7%"}, "dielectric constant κ": {"bar": "missed, with an error in a change of 37% (45% among films), against a bar of 15% and 90% for predicting no change", "least_change_taken_as_resolved": "57%"}, "Tauc gap": {"bar": "missed, with an error in a change of 23%, against a bar of 9% and 39% for predicting no change", "least_change_taken_as_resolved": "26%"}, "mean bond length": {"bar": "missed, with an error in a change of 2.7% among films, against a bar of 2% and 22% for predicting no change", "least_change_taken_as_resolved": "4%"}, "mean coordination number": {"bar": "missed, with an error in a change of 13% (15% among films), against a bar of 10% and 69% for predicting no change", "least_change_taken_as_resolved": "17%"}}}, "atoms_in_the_cell": {"B": 10, "Ca": 15, "O": 62, "Si": 16}, "density_g_per_cm3": 2.68, "youngs_modulus_gpa": 79.459, "mean_coordination": 4.61, "mean_bond_length_angstrom": 1.963, "formation_energy_ev_per_atom": -3.057, "static_dielectric_constant": 7.3, "refractive_index": 1.614, "tauc_gap_ev": 6.573, "bulk_modulus_gpa": 64.513, "shear_modulus_gpa": 30.686, "electronic_dielectric_constant": 2.566, "hse06_gap_between_levels_at_gamma_ev": 5.565, "failures": [], "structure_from_the_learned_potential": {"cubic_cell_side_angstrom": 11.023, "positions_angstrom": {"B": [[3.943, 6.048, 5.759], [3.391, 7.593, 7.681], [1.736, 3.782, 8.396], [2.501, 2.716, 10.529], [4.008, 2.991, 8.52], [0.323, 9.279, 2.777], [9.959, 9.672, 6.449], [10.26, 7.053, 6.414], [6.535, 9.58, 7.305], [0.614, 4.875, 6.392]], "Ca": [[2.873, 9.2, 4.837], [0.094, 1.464, 1.754], [3.341, 1.738, 2.575], [7.813, 3.751, 9.765], [2.604, 10.264, 0.757], [10.719, 1.433, 8.431], [0.703, 6.156, 3.59], [5.576, 1.332, 5.498], [5.382, 0.736, 9.572], [5.186, 8.533, 10.113], [10.223, 4.747, 0.998], [4.739, 5.271, 10.272], [7.189, 9.101, 4.58], [10.052, 9.323, 9.858], [5.627, 6.951, 2.142]], "O": [[9.8, 6.374, 2.538], [2.619, 8.748, 7.688], [9.008, 3.792, 5.094], [1.135, 8.463, 3.526], [3.506, 10.538, 2.94], [6.266, 9.766, 8.59], [2.104, 1.8, 0.516], [6.383, 10.392, 6.256], [7.47, 1.537, 9.784], [9.093, 3.19, 7.81], [4.819, 8.956, 1.285], [1.422, 1.807, 3.771], [8.046, 3.923, 2.631], [6.275, 4.04, 0.6], [4.993, 5.404, 6.307], [10.598, 3.58, 2.884], [1.217, 9.474, 9.907], [3.691, 10.155, 9.724], [0.732, 10.34, 2.031], [3.568, 0.097, 5.812], [3.51, 5.636, 4.526], [9.129, 6.506, 6.94], [4.23, 2.915, 4.522], [3.73, 2.383, 9.775], [9.167, 1.562, 3.631], [1.21, 5.636, 1.499], [1.947, 2.16, 6.453], [6.941, 5.74, 8.024], [8.914, 7.984, 0.565], [3.812, 6.18, 1.048], [8.846, 5.561, 10.494], [5.599, 4.724, 3.105], [7.104, 8.24, 6.863], [3.33, 7.108, 6.333], [9.857, 0.385, 10.388], [6.192, 10.671, 3.003], [8.297, 7.721, 9.149], [9.418, 10.333, 5.287], [1.346, 2.935, 9.4], [3.1, 4.099, 2.53], [2.75, 4.119, 10.964], [4.974, 8.551, 3.894], [0.791, 4.527, 7.685], [0.826, 4.073, 5.298], [10.387, 8.371, 6.151], [2.003, 0.222, 8.031], [7.598, 7.795, 2.862], [5.141, 0.67, 0.806], [6.16, 2.19, 2.624], [3.051, 3.977, 8.092], [4.079, 7.066, 8.682], [6.51, 6.861, 10.924], [8.096, 1.514, 5.968], [9.321, 2.703, 0.264], [10.068, 10.243, 7.629], [6.787, 3.586, 6.423], [5.349, 3.807, 8.552], [7.871, 0.614, 1.187], [4.259, 1.853, 7.566], [9.946, 9.024, 2.748], [10.68, 1.622, 5.773], [0.252, 6.19, 6.04]], "Si": [[9.209, 3.274, 3.55], [6.378, 0.774, 1.786], [2.661, 5.083, 1.242], [2.962, 1.009, 6.942], [4.143, 4.296, 3.772], [1.013, 2.408, 5.158], [8.615, 1.29, 10.884], [8.084, 6.936, 10.624], [2.363, 9.863, 8.877], [6.519, 3.723, 2.128], [8.356, 3.095, 6.425], [7.838, 7.089, 7.728], [4.839, 9.673, 2.721], [9.074, 7.757, 2.246], [5.959, 4.649, 7.304], [9.363, 0.924, 5.122]]}}, "structure_relaxed_by_dft": {"cubic_cell_side_angstrom": 11.005, "positions_angstrom": {"B": [[3.926, 6.038, 5.751], [3.381, 7.574, 7.68], [1.734, 3.776, 8.37], [2.483, 2.707, 10.5], [4.013, 2.984, 8.496], [0.308, 9.255, 2.776], [9.947, 9.663, 6.442], [10.259, 7.046, 6.398], [6.53, 9.574, 7.305], [0.623, 4.866, 6.362]], "Ca": [[2.84, 9.176, 4.844], [0.083, 1.453, 1.734], [3.348, 1.736, 2.536], [7.797, 3.738, 9.751], [2.587, 10.229, 0.765], [10.696, 1.426, 8.416], [0.693, 6.129, 3.567], [5.577, 1.333, 5.488], [5.373, 0.739, 9.569], [5.167, 8.516, 10.109], [10.239, 4.741, 0.959], [4.726, 5.247, 10.245], [7.174, 9.082, 4.581], [10.029, 9.314, 9.85], [5.605, 6.939, 2.153]], "O": [[9.781, 6.356, 2.508], [2.616, 8.734, 7.691], [9.021, 3.799, 5.084], [1.129, 8.438, 3.517], [3.477, 10.518, 2.954], [6.264, 9.745, 8.597], [2.09, 1.785, 0.507], [6.377, 10.387, 6.256], [7.46, 1.53, 9.771], [9.087, 3.193, 7.803], [4.8, 8.942, 1.296], [1.428, 1.79, 3.741], [8.03, 3.934, 2.636], [6.246, 4.011, 0.601], [4.996, 5.408, 6.278], [10.601, 3.595, 2.86], [1.202, 9.467, 9.898], [3.682, 10.143, 9.721], [0.704, 10.307, 2.008], [3.579, 0.069, 5.806], [3.487, 5.624, 4.517], [9.125, 6.501, 6.929], [4.204, 2.903, 4.517], [3.73, 2.383, 9.755], [9.159, 1.576, 3.613], [1.213, 5.668, 1.477], [1.968, 2.154, 6.425], [6.932, 5.738, 8.019], [8.889, 7.983, 0.571], [3.822, 6.166, 1.031], [8.825, 5.549, 10.478], [5.58, 4.715, 3.107], [7.099, 8.23, 6.852], [3.302, 7.087, 6.332], [9.854, 0.392, 10.382], [6.167, 10.646, 3.015], [8.294, 7.713, 9.137], [9.398, 10.319, 5.279], [1.345, 2.92, 9.371], [3.084, 4.094, 2.515], [2.731, 4.113, 10.939], [4.949, 8.524, 3.908], [0.791, 4.518, 7.658], [0.844, 4.062, 5.269], [10.389, 8.368, 6.148], [2.001, 0.23, 8.017], [7.565, 7.769, 2.866], [5.117, 0.68, 0.823], [6.164, 2.181, 2.646], [3.053, 3.97, 8.064], [4.08, 7.042, 8.675], [6.492, 6.847, 10.912], [8.092, 1.525, 5.951], [9.292, 2.698, 0.294], [10.049, 10.24, 7.624], [6.789, 3.601, 6.394], [5.352, 3.793, 8.528], [7.854, 0.591, 1.191], [4.268, 1.838, 7.548], [9.907, 9.004, 2.783], [10.681, 1.615, 5.752], [0.258, 6.178, 6.01]], "Si": [[9.211, 3.289, 3.533], [6.365, 0.767, 1.799], [2.654, 5.085, 1.229], [2.971, 0.997, 6.924], [4.12, 4.284, 3.764], [1.032, 2.401, 5.132], [8.6, 1.282, 10.877], [8.067, 6.929, 10.61], [2.352, 9.855, 8.869], [6.508, 3.715, 2.135], [8.355, 3.105, 6.411], [7.833, 7.081, 7.716], [4.811, 9.651, 2.739], [9.044, 7.742, 2.249], [5.951, 4.651, 7.283], [9.354, 0.928, 5.104]]}}, "run_times": ["melt and quench on the learned potential PET-MAD-S 1.6 (with VASP's single points, to correct its pressure), 6 runs (103 to 105 atoms): 4,679 to 8,421 s each on 4 vCPUs (AMD EPYC, Intel Xeon).", "r²SCAN+rVV10 relaxation in VASP, 6 runs (103 to 105 atoms): 500 to 1,407 s each on 16 vCPUs (AMD EPYC).", "r²SCAN response to a field in VASP, 4 runs (103 atoms): 712 to 1,566 s each on 16 vCPUs (AMD EPYC, Intel Xeon).", "r²SCAN+rVV10 force constants in VASP, 4 runs (103 atoms): 471 to 622 s each on 16 vCPUs (AMD EPYC, Intel Xeon).", "r²SCAN+rVV10 elastic constants in VASP, 6 runs (103 to 105 atoms): 685 to 991 s each on 16 vCPUs (AMD EPYC, Intel Xeon).", "HSE06 levels in VASP, 4 runs (103 atoms): 115 to 232 s each on 16 vCPUs (AMD EPYC, Intel Xeon).", "r²SCAN optical spectrum in VASP, 4 runs (103 atoms): 424 to 528 s each on 16 vCPUs (AMD EPYC, Intel Xeon)."]}